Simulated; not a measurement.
{"formula": "Ir2MnGa", "space_group": "P4/mmm", "property": "Bader charges", "method": {"name": "r²SCAN, with Bader's analysis of the density", "program": "our DFT code", "known_error": "In our tests on over 100 crystals, our DFT code's and VASP's mean charges of an element differed by 0.01 e in the median, and by about 0.3 e at most, in perchlorates, where our DFT code's match a calculation with all the electrons."}, "notes": ["A Bader charge is not an oxidation state: in a salt it's usually smaller, and in an alloy it also counts how the atoms share the space.", "Our own script averages the atoms' charges, and gives any maximum of the density on a bond between two like atoms of a non-metal or metalloid to those atoms.", "Electrons between the atoms, as in an electride, count as an atom's unless the density has a maximum there.", "The values leave out spin–orbit coupling.", "The remaining notes are on the crystal's structure and ground state.", "A non-collinear magnetic order, of which none was calculated, may be lower.", "r²SCAN can give a metal moments that are too large, or that the real one lacks, and can choose the wrong order."], "caution": "The crystal's structure or ground state is in some doubt; see the notes after the results.", "values": {"mean_charges_e": {"Ir": -0.91, "Mn": 0.98, "Ga": 0.83}, "mean_basin_volumes_Å3": {"Ir": 18.2, "Mn": 9.2, "Ga": 9.9}}, "structure": {"cell": {"a": 4.262, "c": 3.055}, "sites": [["Ir", "2e", 0, 0.5, 0.5], ["Mn", "1a", 0, 0, 0], ["Ga", "1c", 0.5, 0.5, 0]], "relaxed_in": "r²SCAN", "starting_structure": "a calculated one from the Open Quantum Materials Database"}, "ground_state": {"method": "r²SCAN", "program": "our DFT code", "energy_above_hull_meV_per_atom": 22, "magnetic_order": "antiferromagnetic"}, "notes_on_the_results": {"notes": ["The remaining notes are on the crystal's structure and ground state.", "The crystal lies 22 meV per atom above another structure of this formula, one from the Materials Project in space group Fm-3m.", "In its magnetic order, a distortion shifts atoms by up to 0.02 Å, which is averaged out in the structure that is given."]}, "run_times": {"this_property": ["Our DFT code, r²SCAN single point with Bader charges (16 atoms, 1,024 k-points, spin-polarised): 3.3 min on 16 vCPUs (Intel Xeon)."]}}